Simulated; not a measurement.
{"series": "Capture at the (+1/0) level of Mn_Ga in wurtzite GaN, alone and with a neighbouring defect", "what_changes": "the neighbour", "about": "These values are gathered from the members' own records, and the series may have further members that aren't given here. A pair of members is compared in the methods that have both. The methods disagree on it if two put it in opposite orders, each by more than any stated margin, and it's otherwise too close to tell if one is within that margin. Signs are counted likewise. A percentage is null where the mean size is within the margin. Agreement between methods doesn't show that they're right.", "quantities": [{"quantity": "the level above the valence band, in eV", "methods_and_checks": ["DFT, in supercells of 120 to 224 sites, with the screened hybrid HSE06, r²SCAN with 1/ε∞ of exact exchange (DD-r²SCAN), the middle-range hybrid HISS and plain r²SCAN. Each has its own band edges and its own curves, along the line between the two charges' minima. A small v is a vacancy. HSE06's levels passed their lab check, missing 55 measured ones, mostly in Si, Ge and GaN, by 0.13 eV on average (10% of the gap), while HISS's and r²SCAN's failed it. HSE06's differences within a host missed by 0.14 eV, nearly their own mean size, its only three in oxides were about 0.4 eV too shallow, and no gate oxide or silicon nitride was checked."], "members": [{"member": "Mn_Ga", "DD-r²SCAN": 1.03, "r²SCAN": 0.81}, {"member": "Mn_Ga–v_Ga", "note": "Its own record has further notes.", "HSE06": 0.97}, {"member": "Mn_Ga–v_N", "note": "Its own record has further notes.", "r²SCAN": 0.61}, {"member": "Mn_Ga–H_i", "HISS": 1.15}, {"member": "Li_Ga–Mn_Ga", "note": "Its own record has further notes. It's outside the gap in r²SCAN.", "HSE06": 0.43, "DD-r²SCAN": 0.72, "r²SCAN": -0.01}, {"member": "Mn_Ga–Li_i", "HISS": 1.16}, {"member": "Be_Ga–Mn_Ga", "HSE06": 0.97}, {"member": "B_Ga–Mn_Ga", "DD-r²SCAN": 1.05, "r²SCAN": 0.8}, {"member": "Mn_Ga–N_i", "note": "Its own record has further notes.", "HSE06": 1.03, "HISS": 1.06}, {"member": "Mn_Ga–O_N", "HSE06": 1.07}, {"member": "Mn_Ga–F_i", "HSE06": 0.49, "r²SCAN": 0.43}, {"member": "Mg_Ga–Mn_Ga", "HSE06": 0.86}, {"member": "Al_Ga–Mn_Ga", "note": "Its own record has further notes.", "DD-r²SCAN": 1.01, "r²SCAN": 0.76}, {"member": "Mn_Ga–Si_Ga", "DD-r²SCAN": 1.35, "HISS": 1.26, "r²SCAN": 1.02}, {"member": "Mn_Ga–P_N"}, {"member": "Mn_Ga–S_N", "note": "Its own record has further notes."}, {"member": "Ca_Ga–Mn_Ga"}, {"member": "Mn_Ga–Sc_Ga", "DD-r²SCAN": 1.05, "r²SCAN": 0.81}, {"member": "Mn_Ga–Zn_Ga", "DD-r²SCAN": 1.02, "HISS": 0.86, "r²SCAN": 0.81}, {"member": "Ge_Ga–Mn_Ga", "DD-r²SCAN": 1.35, "r²SCAN": 1.02}, {"member": "As_N–Mn_Ga", "DD-r²SCAN": 1.26, "HISS": 1.15}, {"member": "Cd_Ga–Mn_Ga"}, {"member": "In_Ga–Mn_Ga", "note": "Its own record has further notes.", "DD-r²SCAN": 1.01}, {"member": "Mn_Ga–Sn_Ga", "DD-r²SCAN": 1.37, "HISS": 1.28, "r²SCAN": 1.04}]}, {"quantity": "the mean of the two charges' relaxation energies, in eV", "methods_and_checks": ["DFT, in supercells of 120 to 224 sites, with the screened hybrid HSE06, r²SCAN with 1/ε∞ of exact exchange (DD-r²SCAN), the middle-range hybrid HISS and plain r²SCAN. Each has its own band edges and its own curves, along the line between the two charges' minima. A small v is a vacancy. These missed their lab check: 20 in HSE06, mostly in GaN, were too large by 0.17 eV on average (53% of their mean), as an offset and not a factor, though changes within a host were good to 28%."], "members": [{"member": "Mn_Ga", "HISS": 0.67, "r²SCAN": 0.58}, {"member": "Mn_Ga–v_Ga", "note": "Its own record has further notes.", "HSE06": 0.72, "DD-r²SCAN": 0.72, "r²SCAN": 0.63}, {"member": "Mn_Ga–v_N", "note": "Its own record has further notes.", "HSE06": 0.7, "DD-r²SCAN": 0.68, "HISS": 0.67, "r²SCAN": 0.63}, {"member": "Mn_Ga–H_i", "HSE06": 0.73, "DD-r²SCAN": 0.72, "HISS": 0.8, "r²SCAN": 0.63}, {"member": "Li_Ga–Mn_Ga", "note": "Its own record has further notes. HSE06's, DD-r²SCAN's and r²SCAN's rest on an extended curve.", "HSE06": 0.73, "r²SCAN": 0.46}, {"member": "Mn_Ga–Li_i", "HSE06": 0.7, "DD-r²SCAN": 0.69, "r²SCAN": 0.6}, {"member": "Be_Ga–Mn_Ga", "HSE06": 0.74, "DD-r²SCAN": 0.74}, {"member": "B_Ga–Mn_Ga", "DD-r²SCAN": 0.63}, {"member": "Mn_Ga–N_i", "note": "Its own record has further notes.", "HSE06": 0.62, "DD-r²SCAN": 0.62, "HISS": 0.66, "r²SCAN": 0.55}, {"member": "Mn_Ga–O_N", "HSE06": 0.72, "DD-r²SCAN": 0.7, "r²SCAN": 0.63}, {"member": "Mn_Ga–F_i", "HSE06": 0.49, "DD-r²SCAN": 0.44, "r²SCAN": 0.49}, {"member": "Mg_Ga–Mn_Ga", "HSE06": 0.7, "DD-r²SCAN": 0.69, "HISS": 0.73, "r²SCAN": 0.61}, {"member": "Al_Ga–Mn_Ga", "note": "Its own record has further notes.", "HSE06": 0.66, "HISS": 0.67, "r²SCAN": 0.6}, {"member": "Mn_Ga–Si_Ga", "HSE06": 0.69, "DD-r²SCAN": 0.69, "r²SCAN": 0.6}, {"member": "Mn_Ga–P_N", "HSE06": 0.63, "DD-r²SCAN": 0.62, "HISS": 0.66, "r²SCAN": 0.56}, {"member": "Mn_Ga–S_N", "note": "Its own record has further notes.", "HSE06": 0.7, "DD-r²SCAN": 0.69, "r²SCAN": 0.6}, {"member": "Ca_Ga–Mn_Ga", "HSE06": 0.7, "DD-r²SCAN": 0.7, "HISS": 0.73, "r²SCAN": 0.61}, {"member": "Mn_Ga–Sc_Ga", "HSE06": 0.67, "DD-r²SCAN": 0.66, "HISS": 0.69, "r²SCAN": 0.61}, {"member": "Mn_Ga–Zn_Ga", "HSE06": 0.69, "DD-r²SCAN": 0.69, "HISS": 0.72, "r²SCAN": 0.61}, {"member": "Ge_Ga–Mn_Ga", "HSE06": 0.69, "DD-r²SCAN": 0.68, "HISS": 0.75, "r²SCAN": 0.6}, {"member": "As_N–Mn_Ga", "HSE06": 0.61, "DD-r²SCAN": 0.61, "r²SCAN": 0.56}, {"member": "Cd_Ga–Mn_Ga", "HSE06": 0.69, "DD-r²SCAN": 0.68, "HISS": 0.72, "r²SCAN": 0.6}, {"member": "In_Ga–Mn_Ga", "note": "Its own record has further notes.", "DD-r²SCAN": 0.63, "HISS": 0.66, "r²SCAN": 0.58}, {"member": "Mn_Ga–Sn_Ga", "HSE06": 0.69, "DD-r²SCAN": 0.68, "HISS": 0.76, "r²SCAN": 0.6}]}, {"quantity": "the classical barrier to capturing an electron, in eV, where the level is in the gap and the curves give one under 2.5", "methods_and_checks": ["DFT, in supercells of 120 to 224 sites, with the screened hybrid HSE06, r²SCAN with 1/ε∞ of exact exchange (DD-r²SCAN), the middle-range hybrid HISS and plain r²SCAN. Each has its own band edges and its own curves, along the line between the two charges' minima. A small v is a vacancy. These missed their lab check: half of 16 in HSE06 were 0.12 to 2.3 eV where the measured activation energy is under 0.09, so a high one doesn't show that the real capture is slow."], "members": [{"member": "Mn_Ga", "note": "HSE06's, DD-r²SCAN's, HISS's and r²SCAN's rest on an extended curve."}, {"member": "Mn_Ga–v_Ga", "note": "Its own record has further notes. HSE06's, DD-r²SCAN's, HISS's and r²SCAN's rest on an extended curve."}, {"member": "Mn_Ga–v_N", "note": "Its own record has further notes."}, {"member": "Mn_Ga–H_i"}, {"member": "Li_Ga–Mn_Ga", "note": "Its own record has further notes. HSE06's, DD-r²SCAN's and HISS's rest on an extended curve."}, {"member": "Mn_Ga–Li_i"}, {"member": "Be_Ga–Mn_Ga", "note": "HSE06's, DD-r²SCAN's, HISS's and r²SCAN's rest on an extended curve."}, {"member": "B_Ga–Mn_Ga", "note": "HSE06's, DD-r²SCAN's, HISS's and r²SCAN's rest on an extended curve."}, {"member": "Mn_Ga–N_i", "note": "Its own record has further notes. r²SCAN's rests on an extended curve."}, {"member": "Mn_Ga–O_N", "note": "r²SCAN's rests on an extended curve."}, {"member": "Mn_Ga–F_i", "note": "HSE06's and r²SCAN's rest on an extended curve."}, {"member": "Mg_Ga–Mn_Ga", "note": "HSE06's, DD-r²SCAN's, HISS's and r²SCAN's rest on an extended curve."}, {"member": "Al_Ga–Mn_Ga", "note": "Its own record has further notes. HSE06's, DD-r²SCAN's, HISS's and r²SCAN's rest on an extended curve."}, {"member": "Mn_Ga–Si_Ga"}, {"member": "Mn_Ga–P_N", "note": "HSE06's, DD-r²SCAN's, HISS's and r²SCAN's rest on an extended curve."}, {"member": "Mn_Ga–S_N", "note": "Its own record has further notes."}, {"member": "Ca_Ga–Mn_Ga", "note": "HSE06's, DD-r²SCAN's, HISS's and r²SCAN's rest on an extended curve."}, {"member": "Mn_Ga–Sc_Ga", "note": "HSE06's, DD-r²SCAN's, HISS's and r²SCAN's rest on an extended curve."}, {"member": "Mn_Ga–Zn_Ga", "note": "HSE06's, DD-r²SCAN's, HISS's and r²SCAN's rest on an extended curve."}, {"member": "Ge_Ga–Mn_Ga"}, {"member": "As_N–Mn_Ga", "note": "HSE06's, DD-r²SCAN's, HISS's and r²SCAN's rest on an extended curve."}, {"member": "Cd_Ga–Mn_Ga", "note": "HSE06's, DD-r²SCAN's, HISS's and r²SCAN's rest on an extended curve."}, {"member": "In_Ga–Mn_Ga", "note": "Its own record has further notes. HSE06's, DD-r²SCAN's, HISS's and r²SCAN's rest on an extended curve."}, {"member": "Mn_Ga–Sn_Ga"}]}, {"quantity": "the classical barrier to capturing a hole, in eV, where the level is in the gap and the curves give one under 2.5", "methods_and_checks": ["DFT, in supercells of 120 to 224 sites, with the screened hybrid HSE06, r²SCAN with 1/ε∞ of exact exchange (DD-r²SCAN), the middle-range hybrid HISS and plain r²SCAN. Each has its own band edges and its own curves, along the line between the two charges' minima. A small v is a vacancy. These missed their lab check: half of 16 in HSE06 were 0.12 to 2.3 eV where the measured activation energy is under 0.09, so a high one doesn't show that the real capture is slow."], "members": [{"member": "Mn_Ga", "note": "HSE06's, DD-r²SCAN's, HISS's and r²SCAN's rest on an extended curve.", "HSE06": 0.04, "HISS": 0.04, "r²SCAN": 0.04}, {"member": "Mn_Ga–v_Ga", "note": "Its own record has further notes. HSE06's, DD-r²SCAN's and HISS's rest on an extended curve.", "HSE06": 0.05, "HISS": 0.03, "r²SCAN": 0.08}, {"member": "Mn_Ga–v_N", "note": "Its own record has further notes. HSE06's, DD-r²SCAN's, HISS's and r²SCAN's rest on an extended curve.", "HSE06": 0.03, "HISS": 0.04, "r²SCAN": 0.0}, {"member": "Mn_Ga–H_i", "note": "HSE06's, DD-r²SCAN's, HISS's and r²SCAN's rest on an extended curve.", "HSE06": 0.07, "HISS": 0.07, "r²SCAN": 0.06}, {"member": "Li_Ga–Mn_Ga", "note": "Its own record has further notes. HSE06's and DD-r²SCAN's rest on an extended curve.", "HSE06": 0.02, "DD-r²SCAN": 0.0, "HISS": 0.0}, {"member": "Mn_Ga–Li_i", "note": "HSE06's, DD-r²SCAN's, HISS's and r²SCAN's rest on an extended curve.", "HISS": 0.09, "r²SCAN": 0.07}, {"member": "Be_Ga–Mn_Ga", "HSE06": 0.04, "HISS": 0.04, "r²SCAN": 0.04}, {"member": "B_Ga–Mn_Ga", "note": "r²SCAN's rests on an extended curve.", "HSE06": 0.06, "HISS": 0.06, "r²SCAN": 0.04}, {"member": "Mn_Ga–N_i", "note": "Its own record has further notes.", "r²SCAN": 0.09}, {"member": "Mn_Ga–O_N", "note": "HSE06's, DD-r²SCAN's, HISS's and r²SCAN's rest on an extended curve.", "HSE06": 0.08, "HISS": 0.08, "r²SCAN": 0.05}, {"member": "Mn_Ga–F_i", "note": "HSE06's and DD-r²SCAN's rest on an extended curve.", "HSE06": 0.0, "DD-r²SCAN": 0.05, "r²SCAN": 0.0}, {"member": "Mg_Ga–Mn_Ga", "note": "r²SCAN's rests on an extended curve.", "HSE06": 0.02, "DD-r²SCAN": 0.08, "HISS": 0.02, "r²SCAN": 0.02}, {"member": "Al_Ga–Mn_Ga", "note": "Its own record has further notes. HSE06's, DD-r²SCAN's and r²SCAN's rest on an extended curve.", "HSE06": 0.03, "DD-r²SCAN": 0.09, "HISS": 0.04, "r²SCAN": 0.02}, {"member": "Mn_Ga–Si_Ga", "note": "HSE06's, DD-r²SCAN's, HISS's and r²SCAN's rest on an extended curve."}, {"member": "Mn_Ga–P_N", "note": "HSE06's, DD-r²SCAN's, HISS's and r²SCAN's rest on an extended curve."}, {"member": "Mn_Ga–S_N", "note": "Its own record has further notes. HSE06's, DD-r²SCAN's and r²SCAN's rest on an extended curve.", "r²SCAN": 0.07}, {"member": "Ca_Ga–Mn_Ga", "note": "r²SCAN's rests on an extended curve.", "HSE06": 0.02, "DD-r²SCAN": 0.08, "HISS": 0.02, "r²SCAN": 0.02}, {"member": "Mn_Ga–Sc_Ga", "note": "HSE06's, DD-r²SCAN's and r²SCAN's rest on an extended curve.", "HSE06": 0.04, "HISS": 0.04, "r²SCAN": 0.03}, {"member": "Mn_Ga–Zn_Ga", "HSE06": 0.03, "DD-r²SCAN": 0.09, "HISS": 0.03, "r²SCAN": 0.03}, {"member": "Ge_Ga–Mn_Ga", "note": "HSE06's, DD-r²SCAN's and r²SCAN's rest on an extended curve."}, {"member": "As_N–Mn_Ga", "note": "HSE06's, DD-r²SCAN's, HISS's and r²SCAN's rest on an extended curve."}, {"member": "Cd_Ga–Mn_Ga", "HSE06": 0.03, "DD-r²SCAN": 0.09, "HISS": 0.02, "r²SCAN": 0.03}, {"member": "In_Ga–Mn_Ga", "note": "Its own record has further notes. r²SCAN's rests on an extended curve.", "HSE06": 0.04, "HISS": 0.04, "r²SCAN": 0.04}, {"member": "Mn_Ga–Sn_Ga", "note": "HSE06's, DD-r²SCAN's and r²SCAN's rest on an extended curve."}]}]}